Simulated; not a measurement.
{"formula": "Ba2MgMoO6", "space_group": "Fm-3m", "property": "point defect", "of": {"defect": "Nb on Mo's site"}, "method": {"name": "HSE06 supercell at one k-point, with the atoms held where r²SCAN left them after a search in PBEsol, and corrected for its size", "program": "VASP 6.6.1, with our DFT code for the band gap and the permittivities, and pydefect 0.10.1 for the correction", "known_error": "Only two deep acceptors' levels were checked, which were 0.06 and 0.13 eV deeper than measured; it binds localised holes less deeply than our study in r²SCAN, by up to 2 eV in the widest gaps."}, "notes": ["Charges from +1 to −1 were calculated, in a supercell of 60 atoms whose images lie 9.9 Å apart. There, at one mean-value k-point, away from Γ, VASP relaxed nine defect structures with PBEsol, and then, with r²SCAN, the best at each charge that the defect held. A relaxation stops, often at its first step in the second functional, once it is predicted to gain under 4 meV more in the first or 8 meV in the second, and that gain is counted. One that runs out of steps may have up to 50 meV left. The size correction (after Kumagai and Oba) uses a static permittivity of 23.", "Where Nb has a partly filled d or f shell, its levels are less sure, since its structures and spins come from semilocal functionals, and a hybrid too can misplace such a shell.", "This Nb has no valence electron left to give once the defect's charge is −1, so at +1 the further holes are on the host's atoms. Only the nearest neighbours are listed, so longer bonds may be left out.", "The remaining notes are on the crystal's structure and ground state.", "The gap in r²SCAN is typically 20 to 30% too narrow, by our tests."], "caution": "Some of these results are doubtful; see the notes after them.", "structure": {"cell": {"a": 8.098}, "sites": [["Ba", "8c", 0.25, 0.25, 0.25], ["Mg", "4a", 0, 0, 0], ["Mo", "4b", 0.5, 0.5, 0.5], ["O", "24e", 0.2618, 0, 0]], "relaxed_in": "r²SCAN", "starting_structure": "a calculated one from the Materials Cloud three-dimensional crystals database, as copied in the data set Massive Atomic Diversity"}, "values": {"host_band_gap_eV": 3.46, "stable_charges": [1, 0, -1], "further_charges_may_be_stable": true, "transition_levels": [{"charges": "+1/0", "above_valence_band_eV": 0.49, "below_conduction_band_eV": 2.97}, {"charges": "0/-1", "above_valence_band_eV": 0.65, "below_conduction_band_eV": 2.81}]}, "ground_state": {"method": "r²SCAN", "program": "our DFT code", "energy_above_hull_meV_per_atom": 0, "magnetic_order": "none"}, "notes_on_the_results": {"notes": ["VASP then ran HSE06 on three of the defect's structures and on the perfect cell, with the atoms held. Those are the states that were stable in r²SCAN or might become so, with any other spin that lay lowest in PBEsol but that neither of the two could hold, and the hybrid hasn't tested any other charge. The valence-band top is the perfect cell's highest level, moved by r²SCAN's step from its k-point to the true top, and the gap of 3.5 eV is HSE06's by our DFT code.", "As the Fermi level rises through the gap, the defect's charge goes from +1 to 0, then −1. (+1/0) lies 0.49 eV above the valence-band top and 2.97 eV below the conduction-band bottom. (0/−1) lies 0.65 eV above the valence-band top and 2.81 eV below the conduction-band bottom.", "Counting from the valence-band top, the study from r²SCAN's energies, in the same gap, has (0/−1) at 0.87 eV. That study's energy at a charge of 0 isn't plain r²SCAN's, whose self-interaction tends to spread a carrier. The trapped hole's energy is taken from its orbital, as calculated in the same structure without that carrier.", "At a charge of −1, it has 6 O at 2.01 Å, where Mo had 6 O at 1.93 Å. At a charge of 0, with one unpaired electron and 66% of the atoms' spin on one O, it has 6 O at 1.91 to 2.19 Å, where Mo had 6 O at 1.93 Å. At a charge of +1, it has 6 O at 1.89 to 2.12 Å, where Mo had 6 O at 1.93 Å, and lies 0.3 Å off the site, and 2 O atoms have moved 0.6 to 0.7 Å off their sites, and two O have formed a bond of 1.54 Å.", "With self-interaction taken out, the study in r²SCAN traps a hole 0.87 eV from the valence-band top, at a charge of 0. Methods can differ by half an eV or more on such a carrier, even on one structure.", "No starting structure put a second hole into the first one's distortion, so a state with two may lie lower than any here, which would deepen its level or add one.", "The charge 0 is stable by only 0.08 eV, which is within this method's error, so it may not be stable at all. In the study in r²SCAN, the last hole at a charge of +1 is bound hardly more deeply, if at all, than one that traps itself in the perfect crystal, which gains 0.47 eV with its self-interaction avoided. So it may belong or pass to the host, and that charge may not be stable. In such a compound of Mo, HSE06's gap may be too wide as well as too narrow, and the levels' depths err with it."]}, "run_times": {"this_property": ["Our DFT code, r²SCAN single point (10 atoms, 4×4×4 k-mesh): 5 s on 4 vCPUs (AMD EPYC).", "Our DFT code, HSE06 single point (10 atoms, 4×4×4 k-mesh): 8 s on 16 vCPUs (AMD EPYC).", "Our DFT code, r²SCAN single point with band energies (10 atoms, 5×5×5 k-mesh, bands at 4 k-points): 6 s on 4 vCPUs (Intel Xeon).", "Our DFT code, r²SCAN DFPT Γ-point phonons, permittivity and Born charges with their ground state (10 atoms, 5×5×5 k-mesh, further k-points of its own for the field's response): 22 s on 16 vCPUs (Intel Xeon).", "pydefect, finite-size charge corrections, 16 runs: 2 to 3 s each on 4 vCPUs, summing to 35 s.", "Its runs, timed or not, include those on the perfect crystal, and the semilocal search for the defect's structures."]}}